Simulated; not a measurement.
{"formula": "Tl2CoF6", "space_group": "C2/m", "property": "band gap", "method": {"name": "HSE06, without phonons or spin–orbit coupling", "program": "dft", "known_error": "In our tests on 44 magnetic insulators of 3d metals, HSE06 missed the measured gap, mostly an edge of absorption, by 0.7 eV on average, and was usually too wide."}, "notes": ["Whether the gap is direct is judged in the zone of the magnetic cell, which is twice as large as the crystal's primitive cell and folds its bands.", "Spin–orbit coupling, which is left out, may narrow or close this gap.", "In our tests on 202 insulators with thallium, it took 0.15 eV off the gap in the median, and up to 1.0.", "HSE06 can hold up moments and open a false gap in a compound that is really a metal, as many with one d electron or a mixed valence are.", "HSE06 with spin–orbit coupling isn't set up here for magnets.", "The remaining notes are on the crystal's structure and ground state.", "r²SCAN+U can choose the wrong magnetic order, or give one to a crystal that really has none.", "With a U, an order of the d orbitals can distort a crystal far more than it really does."], "caution": "The crystal's structure or ground state is in some doubt; see the notes after the results.", "values": {"band_gap_eV": 0.28, "gap_type": "indirect", "least_direct_gap_eV": 0.94, "band_gap_with_spin_orbit_eV": null, "sizes_of_the_largest_moments_within_atomic_spheres_μB": {"Co": 3.13, "Tl": 0.17, "F": 0.14}}, "structure": {"cell": {"a": 9.793, "b": 5.528, "c": 4.756, "beta": 103.09}, "sites": [["Tl", "4i", 0.3488, 0, 0.32], ["Co", "2a", 0, 0, 0], ["F", "4i", 0.1039, 0, 0.7254], ["F", "8j", 0.1348, 0.2446, 0.1965]], "relaxed_in": "r²SCAN+U (U = 2.3 eV on Co)", "starting_structure": "a calculated one from the Open Quantum Materials Database"}, "ground_state": {"method": "r²SCAN+U", "program": "dft", "energy_above_hull_meV_per_atom": 160, "band_gap_eV": 0.0, "band_gap_with_spin_orbit_eV": 0.0, "magnetic_order": "antiferromagnetic"}, "notes_on_the_results": {"notes": ["The remaining notes are on the crystal's structure and ground state.", "The crystal's relaxation began in space group P-3m1 with 9 atoms in the primitive cell, and didn't keep that symmetry.", "The crystal comes out as a metal with its U, which suits insulators: a U favours moments, and an order of charges or orbitals that would open a gap can be missed."]}, "run_times": {"this_property": ["HSE06 single point with band energies, 3 runs (18 atoms, 72 k-points, spin-polarised): from 1.8 min (bands at 7 k-points) to 4.4 min (bands at 6 k-points) on 16 vCPUs, summing to 9.1 min.", "PBEsol+U single point, 2 runs (18 atoms, 12 k-points, spin-polarised): 7 s each on 4 vCPUs (AMD EPYC).", "PBEsol+U search for the lowest filling of the orbitals (18 atoms, 12 k-points, spin-polarised, light settings): 8 s on 4 vCPUs (AMD EPYC).", "Together these used 2.5 vCPU-hours."]}}